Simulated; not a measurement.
{"formula": "CaSiO3", "space_group": "P-1", "property": "point defect", "of": {"defect": "interstitial Si"}, "method": {"name": "HSE06 supercell at one k-point, with the atoms relaxed from where r²SCAN left them after a search in PBEsol, and corrected for its size, with r²SCAN's changes of energy in a larger supercell of 180 atoms", "program": "VASP 6.6.1, with our DFT code for the band gap and the permittivities, and pydefect 0.10.1 for the correction", "known_error": "This sort of defect wasn't checked systematically, but donors' levels deeper than 0.1 eV were 0.3 eV from measured ones on average, and anion vacancies' 0.5 eV; those tests had no larger supercell and no relaxation in the hybrid."}, "notes": ["Charges from +4 to −2 were calculated, in a supercell of 90 atoms whose images lie 10.5 Å apart. There, at one mean-value k-point, away from Γ, VASP relaxed 143 defect structures with PBEsol, and then, with r²SCAN, the best at each charge that the defect held. A relaxation stops, often at its first step in the second functional, once it is predicted to gain under 4 meV more in the first or 8 meV in the second, and that gain is counted. One that runs out of steps may have up to 50 meV left. The size correction (after Kumagai and Oba) uses a static permittivity of 7.9 to 9.8 by axis.", "Each charge's spin was chosen in PBEsol, at a k-point that splits degenerate levels, so a higher one may be the true one. Only its likeliest places were calculated, so a lower one may have been missed. Only the nearest neighbours are listed, so longer bonds may be left out.", "The remaining notes are on the crystal's structure and ground state.", "A real form can lie above another if it is made at high pressure or temperature. DFT can also misrank two forms, as r²SCAN puts rutile above anatase, and hcp Co above bcc.", "The gap in r²SCAN is typically 20 to 30% too narrow, by our tests."], "caution": "Some of these results are doubtful; see the notes after them.", "values": {"host_band_gap_eV": 6.6, "stable_charges": [4, 2, 0, -1, -2], "transition_levels": [{"charges": "+4/+2", "above_valence_band_eV": 2.86, "below_conduction_band_eV": 3.74}, {"charges": "+2/0", "above_valence_band_eV": 4.66, "below_conduction_band_eV": 1.94}, {"charges": "0/-1", "above_valence_band_eV": 4.84, "below_conduction_band_eV": 1.76}, {"charges": "-1/-2", "above_valence_band_eV": 5.05, "below_conduction_band_eV": 1.56}], "capture_of_a_carrier": {"charge_before": -1, "captures": "hole", "zero_phonon_line_eV": 4.84, "relaxation_energy_eV": 2.18, "mean_phonon_energy_meV": null, "huang_rhys_factor": null, "classical_barrier_to_nonradiative_capture_eV": null, "emission_peak_if_radiative_eV": 2.66, "emission_width_at_300_K_eV": 0.88}}, "structure": {"cell": {"a": 6.654, "b": 6.696, "c": 9.274, "alpha": 69.76, "beta": 83.46, "gamma": 75.98}, "sites": [["Ca", "2i", 0.074, 0.4217, 0.3353], ["Ca", "2i", 0.2378, 0.2553, 0.0006], ["Ca", "2i", 0.4098, 0.768, 0.3525], ["Si", "2i", 0.0432, 0.0218, 0.6986], ["Si", "2i", 0.2704, 0.7737, 0.9844], ["Si", "2i", 0.3929, 0.6609, 0.7063], ["O", "2i", 0.0428, 0.7306, 0.4037], ["O", "2i", 0.1282, 0.6002, 0.0602], ["O", "2i", 0.1367, 0.0044, 0.8627], ["O", "2i", 0.1394, 0.1107, 0.2641], ["O", "2i", 0.2454, 0.9011, 0.6133], ["O", "2i", 0.2677, 0.471, 0.7432], ["O", "2i", 0.3858, 0.8434, 0.0947], ["O", "2i", 0.4124, 0.3836, 0.4058], ["O", "2i", 0.4537, 0.6899, 0.8648]], "relaxed_in": "r²SCAN", "starting_structure": "a measured one from the Crystallography Open Database"}, "ground_state": {"method": "r²SCAN", "program": "our DFT code", "energy_above_hull_meV_per_atom": 14, "magnetic_order": "none"}, "notes_on_the_results": {"notes": ["VASP then relaxed the perfect cell and seven of the defect's structures in HSE06, on the same lattice. The perfect cell's atoms moved by up to 0.02 Å, which gained 0.03 eV, and the defect's structures were given the same moves beforehand. The valence-band top is the perfect cell's highest level, moved by r²SCAN's step from its k-point to the true top. The gap of 6.60 eV is HSE06's by our DFT code on r²SCAN's structure, plus the 0.01 eV by which relaxing widened it at the cell's k-point.", "With r²SCAN, VASP also relaxed the states that are stable or nearly so in a larger supercell, of 180 atoms whose images lie 13.3 Å apart, and corrected them likewise. That changed their energies by −0.33 eV at +4, −0.25 eV at +3, −0.09 eV at +2, +0.01 eV at +1, +0.11 eV at 0, −0.01 eV at −1 and −0.18 eV at −2. HSE06 wasn't run in that cell, and its energies at those charges are given the same changes. A still larger cell might move a level by up to as much again, either way.", "As the Fermi level rises through the gap, the defect's charge goes from +4 to +2, then 0, then −1, then −2. (+4/+2) lies 2.86 eV above the valence-band top and 3.74 eV below the conduction-band bottom. It takes more than one electron at once (negative U), and there the charge +3 lies 0.78 eV higher. (+2/0) lies 4.66 eV above the valence-band top and 1.94 eV below the conduction-band bottom. It takes more than one electron at once (negative U), and there the charge +1 lies 0.53 eV higher. (0/−1) lies 4.84 eV above the valence-band top and 1.76 eV below the conduction-band bottom. (−1/−2) lies 5.05 eV above the valence-band top and 1.56 eV below the conduction-band bottom.", "Counting from the valence-band top, the study from r²SCAN's energies, in HSE06's gap of 6.59 eV on r²SCAN's structure, has (+4/+2) at 2.88 eV; (+2/0) at 4.58 eV; (0/−1) at 4.75 eV; (−1/−2) at 4.95 eV.", "At a charge of +2, it has 3 O at 1.68 to 1.80 Å, and one Ca atom has moved 1.8 Å away from it. At a charge of 0, it has 2 O at 1.73 to 1.82 Å, and one O atom has moved 1.2 Å away from it. At a charge of +4, it has 4 O at 1.63 Å, and 2 Ca atoms have moved 0.8 to 1.0 Å away from it. At a charge of −1, with one unpaired electron and 56% of the atoms' spin on one Si, it has 1 O at 1.68 Å, and one O atom has moved 1.4 Å off its site. At a charge of −2, it has 1 O at 1.66 Å, and one O atom has moved 1.9 Å off its site.", "The defect's own relaxation in HSE06 gained 0.02 eV at +4, 0.04 eV at +3, 0.03 eV at +2, 0.03 eV at +1, 0.03 eV at 0, 0.02 eV at −1 and 0.04 eV at −2.", "At a charge of −1 the defect can capture a hole from the valence-band top, which frees 4.84 eV. The atoms then rearrange, by 17.7 amu^½ Å in mass-weighted distance, and give 2.18 eV to phonons, so the emission peaks at 2.66 eV. Of that relaxation, 0.45 eV is the correction for the cell's size, mostly for the ions' polarisation beyond it. The motion and its forces are only those within the cell. An atom moves by 1.5 Å or more, so that distance is too long if a like site lies nearer. By the forces that set off that motion, the phonons' mean energy is 44 meV, and so the Huang–Rhys factor is 50. That makes the band 0.73 eV wide at half its height in the cold, and 0.88 eV at 300 K. The two states' parabolas cross 0.81 eV up, which is the classical barrier to capture without light. Any error in HSE06's gap passes into these energies. One pair of parabolas doesn't describe so long a move, so the phonons' energy, the Huang–Rhys factor and the barrier can't be trusted. In our one test, HSE06 put the emission of C in GaN 0.6 eV too low.", "The charge −1 is stable by only 0.10 eV, which is within this method's error, so it may not be stable at all. HSE06 often makes so wide a gap too narrow, by a few tenths of an eV or, in the widest, by over 2 eV, so levels may lie further from one edge or both than is given, and one just inside the true gap may be missed.", "The remaining notes are on the crystal's structure and ground state.", "The crystal lies 14 meV per atom above another structure of this formula, a measured one (COD 9005777) in space group P-1 too but with its atoms arranged differently."]}, "run_times": {"this_property": ["Our DFT code, r²SCAN single point (30 atoms, 32 k-points): 10 s on 16 vCPUs (AMD EPYC).", "Our DFT code, HSE06 single point with band energies (30 atoms, 18 k-points, bands at 6 k-points): 2.8 min on 16 vCPUs (AMD EPYC).", "Our DFT code, r²SCAN single point with band energies (30 atoms, 60 k-points, bands at 4 k-points): 13 s on 16 vCPUs (AMD EPYC).", "Our DFT code, r²SCAN DFPT Γ-point phonons, permittivity and Born charges with their ground state (30 atoms, 32 k-points, further k-points of its own for the field's response): 1.9 min on 16 vCPUs (AMD EPYC).", "pydefect, finite-size charge corrections, 130 runs: 2 to 4 s each on 4 vCPUs, summing to 5.2 min.", "Its runs, timed or not, include those on the perfect crystal, and the semilocal search for the defect's structures."]}}